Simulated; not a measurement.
{"formula": "Sn2OF2", "space_group": "C2/m", "property": "Seebeck coefficient against doping and temperature", "of": {"carriers": "holes"}, "method": {"name": "Boltzmann equation at a constant relaxation time, on HSE06's bands with spin–orbit coupling, as our own script fitted them to its levels and r²SCAN's", "program": "The DFT code and BoltzTraP2 26.3.1"}, "notes": ["BoltzTraP2 interpolated the bands from 425 k-points that symmetry leaves distinct, and misses further points near the edges by about 1 meV.", "Each mass is that of one parabolic band with as many holes and the same conductivity or Seebeck coefficient.", "The values without an axis are for grains of all orientations side by side. In so low a symmetry the axes are the conductivity's principal ones, which are found anew at each doping and temperature.", "While one sign of carrier conducts, the coefficient depends on how the relaxation time changes with energy, and not on its length. The second set of values has scattering in proportion to the density of states, which in doped crystals missed measurements by more, nearly always falling short, and sometimes had the wrong sign.", "The highest power factor is sought among the dopings of 10¹⁷ to 10²¹ per cm³ that give the coefficient the carriers' own sign, and leave the Fermi level within 0.5 eV of the gap.", "Doping only moves the Fermi level in the static crystal's bands, which is crude at 10²¹ per cm³. Phonon drag and polarons are left out, and whether the crystal can be so doped or so heated isn't calculated.", "The remaining notes are on the crystal's structure and ground state.", "The gap in r²SCAN+rVV10 is typically 20 to 30% too narrow, by our tests."], "caution": "Some of these results are doubtful; see the notes after them.", "structure": {"cell": {"a": 9.216, "b": 7.872, "c": 5.013, "beta": 97.35}, "sites": [["Sn", "4g", 0, 0.2083, 0], ["Sn", "4i", 0.288, 0, 0.4861], ["O", "4i", 0.1071, 0, 0.1987], ["F", "8j", 0.1768, 0.1816, 0.7046]], "relaxed_in": "r²SCAN+rVV10", "starting_structure": "a measured one from the Crystallography Open Database"}, "values": {"net_doping_per_cm3": [1e+18, 1e+19, 1e+20, 1e+21], "seebeck_coefficient_microvolt_per_K": {"300 K": [618, 420, 224, 65], "600 K": [692, 493, 296, 112], "900 K": [734, 535, 338, 148]}, "seebeck_coefficient_with_scattering_by_density_of_states_microvolt_per_K": {"300 K": [586, 388, 194, 48], "600 K": [659, 461, 264, 90], "900 K": [702, 503, 306, 118]}, "seebeck_coefficient_by_axis_microvolt_per_K": {"best conducting": {"300 K": [610, 412, 215, 53], "600 K": [676, 478, 280, 97], "900 K": [717, 518, 321, 132]}, "second": {"300 K": [616, 417, 221, 58], "600 K": [685, 487, 289, 106], "900 K": [728, 530, 332, 144]}, "third": {"300 K": [689, 492, 299, 107], "600 K": [762, 564, 364, 150], "900 K": [786, 587, 388, 181]}}, "conductivity_over_relaxation_time_1e18_per_ohm_m_s": {"300 K": [0.027, 0.27, 2.6, 23], "600 K": [0.024, 0.24, 2.4, 21], "900 K": [0.021, 0.21, 2.1, 19]}, "conductivity_over_relaxation_time_by_axis_1e18_per_ohm_m_s": {"best conducting": {"300 K": [0.047, 0.47, 4.6, 33], "600 K": [0.038, 0.38, 3.7, 30], "900 K": [0.032, 0.32, 3.1, 26]}, "second": {"300 K": [0.027, 0.27, 2.6, 21], "600 K": [0.023, 0.23, 2.3, 19], "900 K": [0.02, 0.2, 2.0, 17]}, "third": {"300 K": [0.0063, 0.063, 0.68, 14], "600 K": [0.01, 0.11, 1.1, 14], "900 K": [0.013, 0.13, 1.3, 14]}}, "fermi_level_below_the_valence_band_top_eV": {"300 K": [-0.13, -0.07, 0.0, 0.12], "600 K": [-0.3, -0.18, -0.06, 0.11], "900 K": [-0.5, -0.32, -0.14, 0.08]}, "conductivity_mass_in_electron_masses": {"300 K": [1.1, 1.1, 1.1, 1.2], "600 K": [1.2, 1.2, 1.2, 1.3], "900 K": [1.3, 1.3, 1.3, 1.5]}, "seebeck_mass_in_electron_masses": {"300 K": [2.6, 2.6, 2.5, 2.2], "600 K": [2.3, 2.3, 2.3, 2.1], "900 K": [2.1, 2.1, 2.1, 2.0]}, "highest_power_factor_over_relaxation_time_1e10_W_per_m_K2_s": {"300 K": 15, "600 K": 30, "900 K": 43}, "doping_at_that_power_factor_per_cm3": {"300 K": 2e+20, "600 K": 5e+20, "900 K": 7e+20}, "seebeck_coefficient_at_that_power_factor_microvolt_per_K": {"300 K": 160, "600 K": 167, "900 K": 172}, "gap_of_these_bands_eV": 3.11}, "ground_state": {"method": "r²SCAN+rVV10", "program": "dft", "energy_above_hull_meV_per_atom": 12, "magnetic_order": "none"}, "notes_on_the_results": {"notes": ["The bands are r²SCAN's, corrected by a fit to HSE06's own levels at 42 k-points. Near the edges the fit misses a point that is left out of it by about 2 meV, on average.", "The bands have a gap of 3.11 eV, against a gap of 2.64 eV in r²SCAN with spin–orbit coupling.", "Within 0.3 eV of their top, the valence bands have maxima at a point near k = (0, 0.37, 0) (2 valleys) and at a point near k = (0.17, 0, −0.18) (2 valleys, 0.08 eV lower). Here k is in the reciprocal axes of the conventional cell. Valleys with a barrier of under 15 meV between them count as one.", "The remaining notes are on the crystal's structure and ground state.", "Learned potentials relaxed some other structures of this formula and put them higher, and DFT didn't calculate them, so one may still be lower."], "on_the_method": {"known_error": "In our only tests with gaps over 1 eV in r²SCAN, on three oxides and TiCoSb, whose gaps reach 2.2 eV, it fell short of all 14 measured coefficients, typically by a third."}}, "run_times": {"this_property": ["r²SCAN single point, 2 runs (10 atoms): 6 s (54 k-points) and 13 s (224 k-points) on 4 vCPUs (AMD EPYC).", "r²SCAN single point with band energies, 3 runs (10 atoms, 54 k-points): from 7 s (bands at 9 k-points) to 16 s (bands at 113 k-points) on 4 vCPUs (AMD EPYC), summing to 31 s.", "r²SCAN+SOC single point with band energies, 7 runs (10 atoms, 54 k-points): from 8 s (bands at 4 k-points) to 25 s (bands at 118 k-points) on 16 vCPUs (AMD EPYC), summing to 2.1 min.", "Gaussian-process model of a hybrid's correction to the bands, 3 runs: 1 s each on 4 vCPUs (AMD EPYC), summing to 3 s.", "HSE06+SOC single point with band energies, 2 runs (10 atoms, 30 k-points, light settings): 87 s (bands at 12 k-points) and 99 s (bands at 18 k-points) on 16 vCPUs (AMD EPYC).", "BoltzTraP2, band interpolation and Boltzmann transport (10 atoms, 6 bands, 425 irreducible k-points): 6 s on 4 vCPUs (AMD EPYC).", "BoltzTraP2, band interpolation and search for valleys (10 atoms, 6 bands, 425 irreducible k-points): 4 s on 4 vCPUs (AMD EPYC).", "Together these used 88 vCPU-minutes."]}}